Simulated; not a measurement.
{"formula": "K3MnCrO8", "space_group": "R3m", "property": "point defect", "of": {"defect": "K vacancy", "site": ["K", "3a", 0, 0, 0]}, "method": {"name": "r²SCAN supercell at one k-point, searched from several starting structures in PBEsol, corrected for its size, and set against HSE06's band edges", "program": "VASP 6.6.1, with our DFT code for the band edges and the permittivity, and pydefect 0.10.1 for the correction"}, "notes": ["Charges from +1 to −1 were calculated, in a supercell of 52 atoms whose images lie 9.7 Å apart. There, at one mean-value k-point, away from Γ, VASP relaxed nine defect structures with PBEsol, and then, with r²SCAN, the best at each charge that the defect held. A relaxation stops, often at its first step in the second functional, once it is predicted to gain under 4 meV more in the first or 8 meV in the second, and that gain is counted. One that runs out of steps may have up to 50 meV left. The size correction (after Kumagai and Oba) uses a static permittivity of 5.7 to 8.5 by axis. Of three sites it is on the one that is lowest at a charge of −1, by 0.09 and 0.44 eV in PBEsol. Its other charges were started only there, and on another site its levels may differ."], "caution": "Some of these results are doubtful; see the notes after them.", "structure": {"cell": {"a": 5.755, "c": 21.16}, "sites": [["K", "3a", 0, 0, 0], ["K", "3a", 0, 0, 0.1935], ["K", "3a", 0, 0, 0.4054], ["Mn", "3a", 0, 0, 0.6066], ["Cr", "3a", 0, 0, 0.7921], ["O", "3a", 0, 0, 0.5316], ["O", "3a", 0, 0, 0.8696], ["O", "9b", 0.1547, 0.8453, 0.7653], ["O", "9b", 0.1821, 0.8179, 0.2984]], "relaxed_in": "r²SCAN", "starting_structure": "a calculated one from the Materials Project"}, "values": {"stable_charges": null, "transition_levels": null, "formation_energy_with_fermi_level_at_valence_band_top_eV": null, "formation_energy_with_fermi_level_in_mid_gap_eV": null}, "ground_state": {"method": "r²SCAN", "program": "our DFT code", "energy_above_hull_meV_per_atom": 8, "magnetic_order": "none"}, "notes_on_the_results": {"notes": ["The band edges are HSE06's, by our DFT code, 2.1 eV apart. Aligned by the mean electrostatic potential, HSE06's valence-band top lies 0.64 eV below r²SCAN's, and its conduction-band bottom 0.37 eV above r²SCAN's, whose gap is 1.04 eV with the supercell's settings. Unless it is said below, a deep level stays put while those edges move, so its depth changes by that edge's shift.", "The defect's levels aren't settled, since at a charge of +1 the whole cell rearranged. Started from the same rearrangement, the perfect supercell gains nothing that matters in PBEsol, so the rearrangement is the defect's own, and reaches too far for this cell.", "The study goes on without counting those runs of the defect, so none of the numbers below is settled. That leaves no calculated state at a charge of +1, though one there may be stable. It may lie far lower, so any formation energy below may be far too high, and any charge beyond those that were calculated is a guess. As the Fermi level rises through the gap, the defect's charge goes from 0 to −1. (0/−1) lies 0.97 eV above the valence-band top and 1.08 eV below the conduction-band bottom: its hole traps itself on and around one O (one with 1 Cr and 4 K neighbours). That comes from the closed shell's own orbital, counted from the band edge, which avoids the self-interaction that spreads such a carrier. This level moves with that edge, so HSE06's shift is no part of its depth.", "At a charge of −1, its 10 nearest O (at first 2.74 to 2.97 Å away) move about 0.1 Å outwards. At a charge of 0 the defect has the trapped hole. 38% of its orbital is on one O, with 55% in all on three more O nearby. The first O's bond to Cr, of 1.65 Å, lengthens by 0.01 Å, and its 4 bonds to K, of 2.65 to 3.13 Å, lengthen by between 0.09 and 0.22 Å.", "Formation energy, not settled: 1.64 eV with the Fermi level in mid-gap (1.69 eV at the valence-band top and 0.61 eV at the conduction-band bottom), with a chemical potential, counted from the element at 0 K, of −3.45 eV for K, in equilibrium with solid KMn₈O₁₆ from the Materials Project and solid K₃Mn₂O₈ from the Materials Project. By these energies the crystal can't form from O₂ at 1000 K and 1 bar (−1.10 eV for O), so, of the growths that its competing phases allow, the one that needs the least of that gas is taken, whether or not it is the best. These energies put the crystal 6 meV per atom above its competing phases of other formulas, which is within the functional's error, so it is taken as level with them, which narrows the chemical potentials' range or fixes them.", "At a charge of 0 the defect can capture an electron from the conduction-band bottom, which frees 1.08 eV. Its luminescence isn't settled, since its levels aren't, so these numbers are only for information. The atoms then move, by 4.1 amu^½ Å in mass-weighted distance, and give 0.66 eV to phonons, so the emission peaks at 0.42 eV. Of that relaxation, 0.35 eV is the correction for the cell's size, mostly for the ions' polarisation beyond it. The motion and its forces are only those within the cell. By the forces that set off that motion, the phonons' mean energy is 53 meV, and so the Huang–Rhys factor is 13. That makes the band 0.44 eV wide at half its height in the cold, and 0.50 eV at 300 K. The two states' parabolas cross 0.07 eV up, which is the classical barrier to capture without light. Any error in HSE06's gap passes into these energies.", "At a charge of +1 at least one starting structure didn't settle, or rearranged the whole cell, and is left out.", "These further numbers aren't settled. A state at a charge of +1 isn't counted, since the whole cell rearranged. If it is counted, then by r²SCAN's own states, at +1 and −1, without the trapped one, the uncounted state at a charge of +1 misses being stable by 0.91 eV. A carrier in a wide orbital is counted from its band edge there, and moves with it from r²SCAN to HSE06. The energy of so spread a hole depends on the cell. At its one k-point, the perfect crystal's highest filled level lies 0.09 eV below the valence-band top.", "The remaining notes are on the crystal's structure and ground state.", "At its size, the gap in r²SCAN is typically 20 to 40% too narrow, by our tests, and can be under half the real one."], "on_the_method": {"known_error": "This sort of defect wasn't checked systematically, but donors' levels deeper than 0.1 eV were 0.4 eV from measured ones on average, and anion vacancies' 0.6 eV; formation energies were 0.5 eV off for Schottky and Frenkel pairs, nearly all in halides, and a like calculation of neutral oxygen vacancies was 0.8 eV off."}}, "run_times": {"this_property": ["Our DFT code, r²SCAN single point (13 atoms, 4×4×4 k-mesh): 12 s on 4 vCPUs (Intel Xeon).", "Our DFT code, HSE06 single point with band energies (13 atoms, 108 k-points, bands at 2 k-points): 93 s on 16 vCPUs (Intel Xeon).", "Our DFT code, r²SCAN single point with band energies (13 atoms, 108 k-points, bands at 4 k-points): 18 s on 4 vCPUs (Intel Xeon).", "Our DFT code, r²SCAN DFPT Γ-point phonons, permittivity and Born charges with their ground state (13 atoms, 128 k-points, further k-points of its own for the field's response): 52 s on 16 vCPUs (AMD EPYC).", "pydefect, finite-size charge corrections, 18 runs: 2 to 3 s each on 4 vCPUs, summing to 39 s.", "Its runs, timed or not, include those on the perfect crystal, and any on an element, but not those behind its hull of competing phases."]}}